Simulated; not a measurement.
{"formula": "SrCaMnTe3", "space_group": "Cmcm", "property": "magnetic ground state among collinear orders", "method": {"name": "r²SCAN+rVV10", "program": "dft", "known_error": "On insulators without a U in our tests, it told rightly whether a magnet has a net moment or is an antiferromagnet in 124 of 135, missed measured ordered moments by 0.4 μB on average, and gave an order to 9 of 22 that really have none. Its competing phases and elements may have used any of our builds. Put on one zero, their energies agreed within 0.13 meV per atom in nine of ten, but about one magnetic run in fifty ended in another state."}, "notes": ["The moments are spins alone, and a site's is that within a sphere whose radius is about 0.4 of its atom's shortest bond.", "The values with spin–orbit coupling rest on a further run, with no atom moved and the spins started along c. All the others leave it out.", "Without a U, the gap in r²SCAN+rVV10 of a compound with moments on an open d shell can be several times too narrow.", "With spin–orbit coupling a gap in r²SCAN+rVV10 is usually too narrow, so it needn't be nearer the real one than the gap without."], "caution": "Some of these results are doubtful; see the notes after them.", "values": {"magnetic_order": "antiferromagnetic", "kind_of_order_is_decided_in_this_method": true, "net_moment_μB_per_formula_unit": 0.0, "site_moments_μB": {"Mn": [4.26, -4.26]}, "with_spin_orbit": {"sizes_of_spin_moments_μB": {"Mn": 4.26}}, "without_it_on_the_same_k_points": {"sizes_of_spin_moments_μB": {"Mn": 4.26}}, "list_of_orders": [{"order": "the ground state's order (spins opposed in all of the Mn–Mn pairs at 4.46 Å, none at 5.93 Å and half at 7.66 Å)", "energy_meV_per_magnetic_atom": -52}, {"order": "spins opposed in all of the Mn–Mn pairs at 4.46 Å, half at 5.93 Å and half at 7.66 Å", "energy_meV_per_magnetic_atom": -47}, {"order": "spins opposed in all of the Mn–Mn pairs at 4.46 Å, all at 5.93 Å and half at 7.66 Å", "energy_meV_per_magnetic_atom": -42}, {"order": "spins opposed in none of the Mn–Mn pairs at 4.46 Å, all at 5.93 Å and all at 7.66 Å", "energy_meV_per_magnetic_atom": -24}, {"order": "parallel spins", "energy_meV_per_magnetic_atom": 0}]}, "structure": {"cell": {"a": 4.447, "b": 14.626, "c": 11.74}, "sites": [["Sr", "4c", 0, 0.2426, 0.25], ["Ca", "4a", 0, 0, 0], ["Mn", "4c", 0, 0.528, 0.25], ["Te", "4c", 0, 0.9175, 0.25], ["Te", "8f", 0, 0.3572, 0.5706]], "relaxed_in": "r²SCAN+rVV10", "starting_structure": "a calculated one from the Open Quantum Materials Database"}, "ground_state": {"method": "r²SCAN+rVV10", "program": "dft", "energy_above_hull_meV_per_atom": 44}, "notes_on_the_results": {"notes": ["By their coarse meshes of k-points, the list's energies can be several meV off.", "In a separate calculation of its elastic constants at 0 K, a strain lowered the structure's energy, so it came out mechanically unstable. These values are for it undistorted.", "Spins are opposed in all of the Mn–Mn pairs at 4.45 Å and in none at 5.93 Å. The spins form alternating (110) layers, 4.3 Å apart.", "This is the lowest state found from nine collinear starts. The list's distances and energies, per Mn, are from rougher runs with fewer k-points, on the structure relaxed from parallel spins. With the two compared states relaxed and with the full k-points, this state lies 54 meV per Mn below parallel spins. The list leaves out further states, from −22 up.", "The ground state's band edges weren't searched for again with spin–orbit coupling, so its gap with that may be too wide."]}}